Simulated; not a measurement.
{"title": "HF adding across the Si–N back bond of (*NH)(*O)SiF₂, with H₂O as the proton's relay, on amorphous Si₂N₂O with 1.7 NH₂, 3.4 OH and 3.4 NH per nm² (after 1 HF), at site 1", "sort": "addition across a back bond", "process": "chemical etching, by neutral molecules or atoms in a vacuum, with no ions, light or solvent", "equation": "(*NH)(*O)SiF₂ + HF(g) + H₂O(g) → (*O)SiF₃···*NH₂ + H₂O(g)", "notation": "A star marks an atom that is bound to the rest of the solid, a dot a dangling bond, and (g) one molecule or atom in the gas.", "surface": "amorphous Si₂N₂O with 1.7 NH₂, 3.4 OH and 3.4 NH per nm². On the reacting Si atom, F took the place of OH. The surface had already been through (*NH)₂(*O)SiF + HF(g) → (*NH)(*O)SiF₂ + *NH₂. Each earlier step gave the lowest such product that a search found, whatever its barrier. The values are those of this slab's site 1 alone, and a glass's other sites can differ widely, even with the same formula.", "molecules": ["HF, hydrogen fluoride", "H₂O, water"], "series": [{"series": "A molecule breaks one of a surface atom's bonds (the etchant: HF; the surface: amorphous Si₂N₂O with 1.7 NH₂, 3.4 OH and 3.4 NH per nm²; the site: 1; the bond: to *NH (a back bond); the atom's end groups: F₂; the atom's bonds to the solid: 2; the earlier steps: 1 × HF)", "what_changes": "the proton's relay", "here": "H₂O"}, {"series": "A molecule breaks one of a surface atom's bonds (the etchant: HF; the proton's relay: H₂O; the surface: amorphous Si₂N₂O with 1.7 NH₂, 3.4 OH and 3.4 NH per nm²; the site: 1; the atom's end groups: F₂; the atom's bonds to the solid: 2; the earlier steps: 1 × HF; the kind of bond: one to the solid)", "what_changes": "the bond", "here": "to *NH (a back bond)"}, {"series": "A molecule breaks one of a surface atom's bonds (the etchant: HF; the proton's relay: H₂O; the atom's end groups: F₂; the atom's bonds to the solid: 2; the earlier steps: 1 × HF; the kind of bond: one to the solid)", "what_changes": "the surface and its site, and where an atom has unlike bonds the one that breaks", "here": "amorphous Si₂N₂O with 1.7 NH₂, 3.4 OH and 3.4 NH per nm²; site 1; (*NH)(*O)SiF₂; bond to *NH (a back bond)"}, {"series": "A molecule breaks one of a surface atom's bonds (the etchant: HF; the proton's relay: H₂O; the surface: amorphous Si₂N₂O with 1.7 NH₂, 3.4 OH and 3.4 NH per nm²; the site: 1; the atom's end groups at first: F; the kind of bond: one to the solid; the earlier steps' gas: HF)", "what_changes": "the number of earlier steps on that atom, and where an atom has unlike bonds the one that breaks", "here": "1, (*NH)(*O)SiF₂, bond to *NH (a back bond)"}], "method": {"slab": "The slab was cut from a glass that learned NEP potentials quenched from the melt, and that r²SCAN+rVV10 relaxed to zero stress. Its lower part is held, and the cut bonds there are capped with H. The learned PET-MAD-S 1.6 annealed both the glass and the slab's top, and r²SCAN+rVV10 then chose among several forms. For this record DFT relaxed all but the 43 held atoms of the slab's 116 (Si₃₅N₃₈H₂₄O₁₇F₂), in a periodic cell of 10.92 by 10.79 Å at 90° (1.18 nm²) that is 25 Å high. The cell's sides and the held atoms' places were set beforehand, with our DFT code, another plane-wave PAW code.", "dft": "Plane-wave PAW DFT in VASP 6.6.1, with a cutoff of 500 eV, the Γ point alone, Gaussian smearing of 0.01 eV and a dipole correction. Each gas is one molecule in a box, at the same cutoff. The PAW datasets are VASP's F_GW_new, H_GW, N_GW_new, O_GW_new and Si, whose projectors are applied in real space on slabs. Structures were converged on r²SCAN+rVV10's own forces, to 0.03 eV/Å unless a doubt says otherwise, by our optimiser, in which a learned potential only chooses the next point. Each energy is then a single point from a fresh start, with its total moment held at a whole number. Where a closed shell on a slab had orbitals that polarise easily, or a narrow gap, a start with opposed moments was tried too, and a triplet if that won, if the gap was narrow or, in r²SCAN+rVV10, if one atom had filled and empty levels close together. A molecule with a small gap was tried at other total moments. Other methods began from r²SCAN+rVV10's moments, and on a slab kept an open shell's total. The lowest state is given, and that search can miss a lower one. The values in HSE06-D3(BJ), rev-vdW-DF2 and RPBE are such single points on r²SCAN+rVV10's structures, and not those methods' own minima or saddles. RPBE has no dispersion term, so can put a state that dispersion binds, as it does a large adsorbed molecule, far too high. Short launches in RPBE start each run, seed its spins, and print the charges of r²SCAN+rVV10's orbitals, which they then hold still. Their energies and forces, of which VASP can warn, aren't used. HSE06's exact exchange is on VASP's coarser grid (PRECFOCK = Fast), which by an estimate puts about 1% of such cases off by 0.02 to 0.05 eV, or over 10% of a small value.", "search": "Paths were searched with the potential PET-MAD (PET-MAD-S 1.6, learned from r²SCAN without spin), with D3(BJ) added. From 1 choice of reacting atoms it relaxed 162 poses with the bonds half made, tried to climb from 14 of them to saddles, and drove the bonds from 16 other starts, and found 15 paths, repeats included. 5 of the lowest paths were then tried in DFT. Each saddle has a negative curvature in DFT, and was followed down on both sides. A lower path, or another reaction altogether, may exist. Any barrier between the gas and the path's start wasn't searched for in DFT. Beside those counts, a second search from 27 new starts, with another learned potential, offered DFT two further paths. Adsorbed forms were then sought again, by 350 relaxations on PET-MAD, this time also keeping those in which a proton passes to a base. Some began on the nearby NH₂ groups, which was only tried for hydrogen halides. DFT relaxed 4 of the new forms, which gave the adsorbed complex. ", "zero_point_terms": "They are harmonic, from the vibrations of 15 atoms at and around the reacting bonds, with all the others held. DFT's are from central differences of 0.03 Å, which soften the turning of an X–H, so that a free H₂'s or HF's reads up to about 200i cm⁻¹. "}, "known_errors": ["Where 17 saddles from the same search were set against experiments, mostly for small molecules on silicon and metals, r²SCAN+rVV10's energy from the gas was off by 0.38 eV on average (70% of their mean size), and too low in 16. Against seven measured activation energies of eliminations from silanes, halodisilanes and germanes in the gas, r²SCAN+rVV10 with zero-point terms was off by 0.18 eV on average (8%), and missed our mark on the changes between like reactions (0.28 eV off, or about 100% of their mean size). On those molecules ωB97M-V (7%) and CCSD(T) (5%) met our marks. The highest step of one atom's removal didn't predict the measured activation energies of eight whole etches of Si and SiO₂, and missed our mark. Three of those, all by halogens or their atoms, had a stage for which no path to a stable product was found, and the other five were off by 0.8 eV on average (about 80%). These checks, and any counts of repeated searches, are from calculations in our DFT code, another code. The quickest 26 of 28 steps that were searched afresh in both codes had the same sort of outcome, though in one a search found only a part of the path. Their r²SCAN+rVV10 barriers and other energies differed by a mean 0.018 eV (under 2%), and by at most 0.05 eV but for two reaction energies (0.13 and 0.28 eV), whose searches probably found different products. The other 2 weren't compared.", "In a random 44 steps with a whole barrier, a harder search from another seed moved that by a mean 0.04 eV (3%), and lowered no highest saddle by over 0.05 eV, but in two it found only a barrier 0.3 or 0.5 eV (5 or 48%) higher. Of eight with a partial or stray path, it lowered one by 1.05 eV (75% of those barriers' mean). Of 11 with no barrier, it gave a saddle in one. ", "Energies are electronic ones, extrapolated to no smearing, with no zero-point, thermal or entropy terms and no spin–orbit coupling. They hold for this slab and coverage, and the slab's size wasn't varied for this case.", "A lower adsorbed form may still lie nearby. ", "A surface that earlier steps prepared may not be in its lowest form. "], "doubts": ["This is one patch of 1.2 nm² of one glass, whose sites differ from each other and from other patches'. Its top has tetrahedra that share an edge, which may be unusually reactive.", "Some of these results are doubtful; see the notes after them."], "reacting_bonds": {"mechanism_searched": "The reacting Si atom gains F, and its N gains H. The proton goes by way of H₂O, which takes it and gives up one of its own. The learned potential found no product in which those two stay apart, so they may keep a dative bond (···).", "site_and_mechanism": "by a relay", "bonds_to_form": ["Si82–F117", "O119–H118", "N85–H120"], "bonds_to_break": ["F117–H118", "O119–H120"], "bonds_free_to_break_or_stay": ["Si82–N85"]}, "outcome": "Two saddles were found on the path. The step's largest rise is from the adsorbed complex to the products apart. On the way other bonds change, and later change back (in intermediate 1, N81–H120 formed). A proton is held on the way by the surface's own N, so the surface helps this path as a base or a relay would. The relay gives its proton to a neighbouring NH₂, which delivers it. In r²SCAN+rVV10 the product is barely a minimum, and lies above that intermediate. ", "values": [{"quantity": "barrier", "definition": "The energy of saddle 1 less that of the adsorbed complex. It's the path's largest rise from a minimum to a later saddle. The path itself starts 0.48 eV above the latter, and no barrier between those two was calculated.", "eV": {"r²SCAN+rVV10": 0.96, "HSE06-D3(BJ)": 1.05, "rev-vdW-DF2": 0.99, "RPBE": 1.17}, "agreement": "The slab's 3 methods with dispersion span 0.09 eV, or 9% of r²SCAN+rVV10's value.", "zero_point_term_to_add_eV": {"r²SCAN+rVV10": 0.07}}, {"quantity": "saddle's energy from the gas", "definition": "The energy of saddle 1 less that of the reactants apart. It's negative where the saddle lies below the gas's level.", "eV": {"r²SCAN+rVV10": -0.76, "HSE06-D3(BJ)": -0.53, "rev-vdW-DF2": -0.65, "RPBE": 0.25}, "agreement": "The slab's 3 methods with dispersion agree on the sign, and span 0.23 eV, or 30% of r²SCAN+rVV10's value. RPBE, without dispersion, has the opposite sign to r²SCAN+rVV10.", "zero_point_term_to_add_eV": {"r²SCAN+rVV10": 0.19}}, {"quantity": "reverse barrier, with further reactions", "definition": "The energy of saddle 1 less that of intermediate 1. It's the largest such rise on the way back from the path's end. It isn't that of the equation as written, since other bonds have changed too (in intermediate 1, N81–H120 formed).", "eV": {"r²SCAN+rVV10": 0.73, "HSE06-D3(BJ)": 0.77, "rev-vdW-DF2": 0.7, "RPBE": 0.62}, "agreement": "The slab's 3 methods with dispersion span 0.07 eV, or 10% of r²SCAN+rVV10's value.", "zero_point_term_to_add_eV": {"r²SCAN+rVV10": -0.1}}, {"quantity": "largest rise", "definition": "Each method's own largest rise from one state to a later one, between the reactants and the products, among the states that it calculated. In r²SCAN+rVV10 it's from the adsorbed complex to the products apart.", "eV": {"r²SCAN+rVV10": 1.17, "HSE06-D3(BJ)": 1.17, "rev-vdW-DF2": 1.15, "RPBE": 1.17}, "agreement": "The slab's 3 methods with dispersion span 0.02 eV, or 2% of r²SCAN+rVV10's value.", "zero_point_term_to_add_eV": {"r²SCAN+rVV10": 0.01}}, {"quantity": "adsorption energy", "definition": "The energy of the adsorbed complex less that of the reactants apart. It's negative where the gas binds, before it reacts. Only places near the reacting sites were searched.", "eV": {"r²SCAN+rVV10": -1.71, "HSE06-D3(BJ)": -1.58, "rev-vdW-DF2": -1.63, "RPBE": -0.92}, "agreement": "The slab's 3 methods with dispersion agree on the sign, and span 0.13 eV, or 8% of r²SCAN+rVV10's value. RPBE, without dispersion, has the same sign as r²SCAN+rVV10.", "zero_point_term_to_add_eV": {"r²SCAN+rVV10": 0.13}}, {"quantity": "reaction energy", "definition": "The energy of the products apart less that of the reactants apart. It's negative where the step releases energy. The surface after was relaxed from this path's end, and may not be in its lowest form.", "eV": {"r²SCAN+rVV10": -0.55, "HSE06-D3(BJ)": -0.41, "rev-vdW-DF2": -0.48, "RPBE": 0.04}, "agreement": "The slab's 3 methods with dispersion agree on the sign, and span 0.14 eV, or 25% of r²SCAN+rVV10's value. RPBE, without dispersion, has the opposite sign to r²SCAN+rVV10.", "zero_point_term_to_add_eV": {"r²SCAN+rVV10": 0.14}}, {"quantity": "reaction energy before anything leaves", "definition": "The energy of the path's end less that of the reactants apart.", "eV": {"r²SCAN+rVV10": -1.02, "HSE06-D3(BJ)": -0.84, "rev-vdW-DF2": -0.93, "RPBE": -0.09}, "agreement": "The slab's 3 methods with dispersion agree on the sign, and span 0.18 eV, or 18% of r²SCAN+rVV10's value. RPBE, without dispersion, has the same sign as r²SCAN+rVV10.", "zero_point_term_to_add_eV": {"r²SCAN+rVV10": 0.2}}, {"quantity": "desorption energy of what leaves", "definition": "The energy of the products apart less that of the path's end. It includes the surface's relaxation afterwards, and no barrier to it was searched for.", "eV": {"r²SCAN+rVV10": 0.47, "HSE06-D3(BJ)": 0.43, "rev-vdW-DF2": 0.45, "RPBE": 0.13}, "agreement": "The slab's 3 methods with dispersion agree on the sign, and span 0.04 eV, or 9% of r²SCAN+rVV10's value. RPBE, without dispersion, has the same sign as r²SCAN+rVV10.", "zero_point_term_to_add_eV": {"r²SCAN+rVV10": -0.07}}], "rate_constants": {"about": "log₁₀ of rates in s⁻¹ over one saddle at one site, by harmonic transition-state theory. Each takes its method's energies, and r²SCAN+rVV10's quantum vibrations of the atoms that the zero-point terms cover, with those under 50 cm⁻¹ raised to that. The spread is that of the methods with dispersion. It isn't the whole error, since tunnelling, other paths, anharmonic motion and the other atoms' entropy are left out. None is given where a barrier is too low for the theory, or from a molecule that the method binds by under 3kT. They haven't been checked against measurements, and aren't rates of growth or etching.", "tables": [{"of": "From the adsorbed complex over saddle 1. The molecule can desorb instead, so this doesn't rank gases by how readily they react. The products lie above this saddle, so the whole step can be far slower.", "rates": [{"celsius": 25, "log10_per_second": {"r²SCAN+rVV10": -5.7, "HSE06-D3(BJ)": -7.3, "rev-vdW-DF2": -6.2, "RPBE": -9.2}, "spread_in_decades": 1.6}, {"celsius": 250, "log10_per_second": {"r²SCAN+rVV10": 1.4, "HSE06-D3(BJ)": 0.4, "rev-vdW-DF2": 1.0, "RPBE": -0.7}, "spread_in_decades": 1.0}, {"celsius": 600, "log10_per_second": {"r²SCAN+rVV10": 5.0, "HSE06-D3(BJ)": 4.4, "rev-vdW-DF2": 4.8, "RPBE": 3.7}, "spread_in_decades": 0.6}]}]}, "states": {"about": "All of these are r²SCAN+rVV10's, unless a key names another method. An atom's number is its place in the cell, and a bonded neighbour is any atom within about 1.3 times the sum of the covalent radii, which at a saddle can be a mere contact. Energies count from the surface before the step, with any arriving gas far away. An imaginary wavenumber is from DFT's curvature along a direction that the optimiser's model gave, so its size is roughly a lower limit. Stiff vibrations are the harmonic ones above 1300 cm⁻¹, of the atoms around the reacting bonds alone. A slab's gap and edges are those of the whole thin slab at its k-points, surface states and underside included, so they aren't the material's own. Where a molecule has no bound empty level, its LUMO is a state of its box. The dipole is the whole cell's, and is positive where its positive end is on top. Bader's charges are from VASP's smooth valence density, in basins that critic2 found, and in tests lay up to 0.23 e from those of our DFT code (about 6% of Si's, and 10% of H's). ", "in_order": [{"state": "the surface before the step", "is": "a minimum", "lengths_Å": {"Si82–N85": 1.68}, "stiff_vibrations_per_cm": [1549, 3520, 3535, 3669], "bonded_neighbours_Å": {"Si82": "F115 1.58, F114 1.60, O69 1.62, N85 1.68", "N85": "H99 1.02, Si82 1.68, Si73 1.72"}, "bader_charges_e": {"Si82": 3.23, "N85": -1.99}, "gap_eV": {"r²SCAN+rVV10": 4.4, "HSE06-D3(BJ)": 5.14}, "band_edges_from_the_vacuum_eV": {"r²SCAN+rVV10": {"highest_filled": -5.5, "lowest_empty": -1.1}, "HSE06-D3(BJ)": {"highest_filled": -6.16, "lowest_empty": -1.03}}, "dipole_e_Å": -0.05, "angles_deg": {"Si82–N85–Si73": 134}}, {"state": "the first arriving gas", "is": "a molecule of HF", "lengths_Å": {"F117–H118": 0.92}, "stiff_vibrations_per_cm": [4055], "bonded_neighbours_Å": {"F117": "H118 0.92", "H118": "F117 0.92"}, "bader_charges_e": {"F117": -0.77, "H118": 0.77}, "homo_lumo_gap_eV": {"r²SCAN+rVV10": 9.72, "HSE06-D3(BJ)": 10.73}}, {"state": "the second arriving gas", "is": "a molecule of H₂O", "lengths_Å": {"O119–H120": 0.96}, "stiff_vibrations_per_cm": [1629, 3778, 3882], "bonded_neighbours_Å": {"O119": "H120 0.96, H121 0.96", "H120": "O119 0.96"}, "bader_charges_e": {"O119": -1.25, "H120": 0.62}, "homo_lumo_gap_eV": {"r²SCAN+rVV10": 7.19, "HSE06-D3(BJ)": 7.95}}, {"state": "the adsorbed complex", "is": "a minimum off the path, the lowest that was found with the gas whole, which may lie at another site", "energy_eV": -1.71, "lengths_Å": {"O119–H118": 3.18, "F117–H118": 1.06, "O119–H120": 0.96, "H118–N111": 1.42, "F117–H110": 1.71}, "stiff_vibrations_per_cm": [1545, 1661, 1697, 3321, 3518, 3535, 3663, 3810], "bonded_neighbours_Å": {"H110": "O109 0.98", "N111": "H112 1.02, H113 1.02, Si84 1.75", "F117": "H118 1.06", "H118": "F117 1.06", "O119": "H120 0.96, H121 0.99", "H120": "O119 0.96"}, "bader_charges_e": {"H110": 0.71, "N111": -1.6, "F117": -0.8, "H118": 0.68, "O119": -1.32, "H120": 0.62, "sum over the atoms from the gas": -0.15}, "gap_eV": {"r²SCAN+rVV10": 4.47, "HSE06-D3(BJ)": 5.27}, "dipole_e_Å": -0.1}, {"state": "the path's start", "is": "a minimum", "energy_eV": -1.23, "lengths_Å": {"Si82–F117": 3.57, "O119–H118": 1.49, "N85–H120": 2.94, "F117–H118": 0.99, "O119–H120": 1.0, "Si82–N85": 1.67}}, {"state": "saddle 1", "is": "a saddle", "energy_eV": -0.76, "lengths_Å": {"Si82–F117": 2.09, "O119–H118": 1.18, "N85–H120": 2.81, "F117–H118": 1.19, "O119–H120": 1.05, "Si82–N85": 1.7}, "angles_deg": {"H118–F117–Si82": 103, "N85–Si82–F117": 80, "F117–H118–O119": 173, "H120–O119–H118": 105, "O119–H120–N85": 84, "Si82–N85–H120": 85}, "imaginary_wavenumber_per_cm": 274, "bonded_neighbours_Å": {"Si82": "F114 1.59, F115 1.61, F117 2.09, O69 1.68, N85 1.70", "N85": "H99 1.01, Si82 1.70, Si73 1.71", "F117": "H118 1.19, Si82 2.09", "H118": "O119 1.18, F117 1.19", "O119": "H121 0.98, H120 1.05, H118 1.18", "H120": "O119 1.05"}, "bader_charges_e": {"Si82": 3.24, "N85": -1.97, "F117": -0.8, "H118": 0.7, "O119": -1.31, "H120": 0.65}, "gap_eV": {"r²SCAN+rVV10": 4.42, "HSE06-D3(BJ)": 5.22}, "dipole_e_Å": -0.31}, {"state": "intermediate 1", "is": "a minimum", "energy_eV": -1.49, "lengths_Å": {"Si82–F117": 1.67, "O119–H118": 0.96, "N85–H120": 2.82, "F117–H118": 3.24, "O119–H120": 1.84, "Si82–N85": 1.73}, "bonded_neighbours_Å": {"Si82": "F114 1.63, F115 1.65, F117 1.67, N85 1.73, O69 1.77", "N85": "H99 1.02, Si73 1.70, Si82 1.73", "F117": "Si82 1.67", "H118": "O119 0.96", "O119": "H118 0.96, H121 0.98", "H120": "N81 1.04"}, "bader_charges_e": {"Si82": 3.27, "N85": -1.97, "F117": -0.86, "H118": 0.64, "O119": -1.34, "H120": 0.54}, "gap_eV": {"r²SCAN+rVV10": 4.45, "HSE06-D3(BJ)": 5.27}, "dipole_e_Å": -0.32, "other_bonds_since_the_reactants": "N81–H120 formed"}, {"state": "saddle 2", "is": "a saddle", "energy_eV": -1.01, "lengths_Å": {"Si82–F117": 1.66, "O119–H118": 0.96, "N85–H120": 1.23, "F117–H118": 5.27, "O119–H120": 3.08, "Si82–N85": 1.86}, "angles_deg": {"H118–F117–Si82": 89, "N85–Si82–F117": 85, "F117–H118–O119": 57, "H120–O119–H118": 157, "O119–H120–N85": 91, "Si82–N85–H120": 101}, "imaginary_wavenumber_per_cm": 533, "bonded_neighbours_Å": {"Si82": "F115 1.61, F114 1.65, F117 1.66, O69 1.70, N85 1.86", "N85": "H99 1.02, H120 1.23, Si73 1.74, Si82 1.86", "F117": "Si82 1.66", "H118": "O119 0.96", "O119": "H118 0.96, H121 0.98", "H120": "N85 1.23"}, "bader_charges_e": {"Si82": 3.27, "N85": -1.83, "F117": -0.85, "H118": 0.65, "O119": -1.32, "H120": 0.51}, "gap_eV": {"r²SCAN+rVV10": 4.47, "HSE06-D3(BJ)": 5.28}, "dipole_e_Å": -0.22}, {"state": "the path's end", "is": "a minimum", "energy_eV": -1.02, "lengths_Å": {"Si82–F117": 1.65, "O119–H118": 0.96, "N85–H120": 1.12, "F117–H118": 5.37, "O119–H120": 3.08, "Si82–N85": 1.89}, "bonded_neighbours_Å": {"Si82": "F115 1.60, F114 1.65, F117 1.65, O69 1.69, N85 1.89", "N85": "H99 1.02, H120 1.12, Si73 1.76, Si82 1.89", "F117": "Si82 1.65", "H118": "O119 0.96", "O119": "H118 0.96, H121 0.98", "H120": "N85 1.12"}, "bader_charges_e": {"Si82": 3.27, "N85": -1.8, "F117": -0.85, "H118": 0.62, "O119": -1.31, "H120": 0.53}, "gap_eV": {"r²SCAN+rVV10": 4.46, "HSE06-D3(BJ)": 5.27}, "dipole_e_Å": -0.2}, {"state": "the surface after the step", "is": "a minimum", "lengths_Å": {"Si82–F117": 1.65, "N85–H120": 1.11, "Si82–N85": 1.88}, "stiff_vibrations_per_cm": [1452, 1584, 1610, 2076, 3307, 3443, 3600], "bonded_neighbours_Å": {"Si82": "F115 1.60, F114 1.65, F117 1.65, O69 1.69, N85 1.88", "N85": "H99 1.02, H120 1.11, Si73 1.77, Si82 1.88", "F117": "Si82 1.65", "H120": "N85 1.11"}, "bader_charges_e": {"Si82": 3.27, "N85": -1.79, "F117": -0.85, "H120": 0.52}, "gap_eV": {"r²SCAN+rVV10": 4.47, "HSE06-D3(BJ)": 5.28}, "band_edges_from_the_vacuum_eV": {"r²SCAN+rVV10": {"highest_filled": -5.81, "lowest_empty": -1.34}, "HSE06-D3(BJ)": {"highest_filled": -6.48, "lowest_empty": -1.19}}, "dipole_e_Å": -0.25}, {"state": "the leaving gas", "is": "a molecule of H₂O", "lengths_Å": {"O119–H118": 0.96}, "stiff_vibrations_per_cm": [1631, 3779, 3882], "bonded_neighbours_Å": {"H118": "O119 0.96", "O119": "H121 0.96, H118 0.96"}, "bader_charges_e": {"H118": 0.61, "O119": -1.22}, "homo_lumo_gap_eV": {"r²SCAN+rVV10": 7.19, "HSE06-D3(BJ)": 7.96}}]}, "structures": {"about": "Positions in Å of the reacting groups and the atoms that hold them, with the vacuum along +z. The minima and saddles are r²SCAN+rVV10's. The slab is periodic in its plane, so two bonded atoms may be printed a cell apart.", "the path's start": "O69 3.39 4.87 14.12; Si73 1.42 7.57 14.75; Si82 3.31 5.28 15.69; N85 2.41 6.68 15.83; H99 2.20 6.90 16.82; F114 4.77 5.43 16.30; F115 2.68 4.11 16.55; F117 1.73 6.68 18.56; H118 0.83 6.51 18.22; O119 -0.42 6.39 17.41; H120 -0.23 5.73 16.69; H121 -0.35 7.25 16.94", "saddle 1": "O69 3.41 4.84 14.25; Si73 1.46 7.54 14.71; Si82 3.20 5.13 15.90; N85 2.50 6.66 15.75; H99 2.45 7.11 16.66; F114 4.69 5.11 16.47; F115 2.47 3.75 16.28; F117 2.64 5.48 17.88; H118 1.47 5.68 17.78; O119 0.34 5.91 17.54; H120 0.15 5.40 16.64; H121 0.28 6.85 17.27", "saddle 2": "O69 3.50 4.91 14.33; Si73 1.39 7.54 14.71; Si82 3.61 5.32 15.98; N85 2.07 6.36 15.80; H99 1.88 6.71 16.74; F114 5.13 4.71 16.13; F115 2.86 4.21 16.86; F117 4.11 6.52 17.01; H118 -0.89 7.28 18.50; O119 -0.65 6.83 17.68; H120 1.21 5.49 15.63; H121 -0.37 7.53 17.07", "the path's end": "O69 3.53 4.91 14.35; Si73 1.39 7.55 14.71; Si82 3.64 5.31 15.99; N85 2.08 6.37 15.81; H99 1.91 6.74 16.75; F114 5.14 4.66 16.19; F115 2.85 4.23 16.89; F117 4.15 6.53 16.98; H118 -0.95 7.31 18.49; O119 -0.67 6.84 17.70; H120 1.29 5.57 15.69; H121 -0.38 7.53 17.07"}, "notes_on_the_results": {"doubts": ["The path's start lies 0.48 eV above the adsorbed complex. No path up to it was converged, so a higher saddle may lie there."]}, "run_times": ["r²SCAN+rVV10 relaxation in VASP, with the learned potential PET-MAD choosing the steps (114 atoms): 455 s on 16 vCPUs (AMD EPYC).", "r²SCAN+rVV10 single point in VASP, after a rough start in RPBE, 28 runs (114 to 121 atoms): 161 to 449 s each on 32 vCPUs (AMD EPYC, Intel Xeon).", "search for the lowest product with the learned potential PET-MAD and D3(BJ), 2 runs (116 to 118 atoms): 310 to 592 s each on 16 vCPUs (AMD EPYC, Intel Xeon).", "r²SCAN+rVV10 relaxation in VASP, with the learned potential PET-MAD choosing the steps, 23 runs (114 to 121 atoms): 147 to 1,650 s each on 32 vCPUs (AMD EPYC, Intel Xeon).", "r²SCAN+rVV10 relaxation of a molecule in VASP, with the learned potential PET-MAD choosing the steps, 4 runs (2 to 3 atoms): 38 to 124 s each on 8 vCPUs (AMD EPYC).", "r²SCAN+rVV10 single point of a molecule in VASP, after a rough start in RPBE, 4 runs (2 to 3 atoms): 69 to 98 s each on 8 vCPUs (AMD EPYC, Intel Xeon).", "relaxations with the learned potential PET-MAD and D3(BJ) (116 atoms): 571 s on 8 vCPUs (AMD EPYC).", "search for the step's paths with the learned potential PET-MAD and D3(BJ) (121 atoms): 3,567 s on 16 vCPUs (AMD EPYC).", "starts for a second search with the learned potential PET-MAD and D3(BJ) (121 atoms): 488 s on 8 vCPUs (AMD EPYC).", "searches for saddles and their ends with a learned potential, and not DFT (121 atoms): 60 s on one shared H100.", "single points on a second search's paths with the learned potential PET-MAD and D3(BJ) (121 atoms): 280 s on 4 vCPUs (AMD EPYC).", "r²SCAN+rVV10 search for saddles and their ends in VASP, with the learned potential PET-MAD choosing the steps (121 atoms): 8,015 s on 32 vCPUs (AMD EPYC).", "rev-vdW-DF2 single point of a molecule in VASP, after a rough start in RPBE, 4 runs (2 to 3 atoms): 25 to 38 s each on 8 vCPUs (AMD EPYC, Intel Xeon).", "RPBE single point of a molecule in VASP, after a rough start in RPBE, 4 runs (2 to 3 atoms): 19 to 21 s each on 8 vCPUs (AMD EPYC, Intel Xeon).", "HSE06-D3(BJ) single point of a molecule in VASP, after a rough start in RPBE, 4 runs (2 to 3 atoms): 22 to 30 s each on 8 vCPUs (AMD EPYC, Intel Xeon).", "rev-vdW-DF2 single point in VASP, after a rough start in RPBE, 11 runs (116 to 121 atoms): 124 to 261 s each on 16 vCPUs (AMD EPYC, Intel Xeon).", "RPBE single point in VASP, after a rough start in RPBE, 11 runs (116 to 121 atoms): 107 to 202 s each on 16 vCPUs (AMD EPYC, Intel Xeon).", "HSE06-D3(BJ) single point in VASP, after a rough start in RPBE, 11 runs (116 to 121 atoms): 272 to 698 s each on 32 vCPUs (AMD EPYC, Intel Xeon).", "r²SCAN+rVV10 force constants by finite differences in VASP, 13 runs (116 to 121 atoms): 1,756 to 6,772 s each on 32 vCPUs (AMD EPYC, Intel Xeon).", "r²SCAN+rVV10 force constants by finite differences in VASP, 4 runs (2 to 3 atoms): 263 to 436 s each on 8 vCPUs (AMD EPYC, Intel Xeon).", "search for adsorbed complexes with the learned potential PET-MAD and D3(BJ), 6 runs (121 atoms): 605 to 1,016 s each on 16 vCPUs (AMD EPYC, Intel Xeon).", "r²SCAN+rVV10 search for a saddle and its ends in VASP, with the learned potential PET-MAD choosing the steps, 2 runs (121 atoms): 702 to 1,139 s each on 32 vCPUs (AMD EPYC)."]}